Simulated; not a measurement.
{"formula": "Rb2KMoF6", "space_group": "Fm-3m", "property": "electric field gradients and quadrupole couplings", "method": {"name": "r²SCAN+U (U = 2.7 eV on Mo)", "program": "dft", "known_error": "In our tests on 74 crystals, none a known magnet or with a U, 83 quadrupole couplings lay typically 10% from the measured ones, but small ones can be far off, and in four salts with nearly degenerate d orbitals Fe's Mössbauer splittings were mostly 1.6 to 3 times too large."}, "notes": ["The gradients are for atoms at rest. Vzz is the tensor's principal value of largest size.", "The gradients are those of the magnetic state, whose order, uneven filling of the orbitals or slight distortion can give a site a gradient or an asymmetry that the structure's symmetry forbids. Where it makes a site's atoms differ, the largest is given.", "The remaining notes are on the crystal's structure and ground state.", "A real form can lie above another if it is made at high pressure or temperature. DFT can also misrank two forms, as r²SCAN puts rutile above anatase, and hcp Co above bcc.", "The gap in r²SCAN+U may be too narrow, but a U on Mo or W can also open a gap in a crystal that is really a metal.", "r²SCAN+U can choose the wrong magnetic order, or give one to a crystal that really has none."], "caution": "The crystal's structure or ground state is in some doubt; see the notes after the results.", "structure": {"cell": {"a": 9.083}, "sites": [["Rb", "8c", 0.25, 0.25, 0.25], ["K", "4a", 0, 0, 0], ["Mo", "4b", 0.5, 0.5, 0.5], ["F", "24e", 0.2735, 0, 0]], "relaxed_in": "r²SCAN+U (U = 2.7 eV on Mo)", "starting_structure": "a calculated one from the Materials Project"}, "values": {"sites": {"Rb": {"Vzz_1e21_V_per_m2": 0.0}, "K": {"Vzz_1e21_V_per_m2": 0.0}, "Mo": {"Vzz_1e21_V_per_m2": 0.0}, "F": {"Vzz_1e21_V_per_m2": 5.81, "asymmetry": 0.0, "Vzz_axis": "along ⟨100⟩ (towards a neighbouring Mo)"}}}, "ground_state": {"method": "r²SCAN+U", "program": "dft", "energy_above_hull_meV_per_atom": 12, "magnetic_order": "ferromagnetic", "kind_of_order_is_decided_in_this_method": false}, "notes_on_the_results": {"notes": ["Among the atoms of F, Vzz lies along 3 different directions.", "By Löwdin's projections, F's p orbital along the axis of Vzz holds 1.84 electrons, and the two across it 1.95 each on average. These counts move charge from anions to cations, so they compare only between sites with like neighbours, and to about 0.03 electron. In our tests an imbalance of under 0.2 electron followed the gradient poorly.", "The remaining notes are on the crystal's structure and ground state.", "The crystal lies 12 meV per atom above another structure of this formula, one from our own calculations in space group I4/m.", "The magnetic order is undecided, since the lowest states are too close to rank with confidence.", "The gap depends on the order: in r²SCAN+U and on the same k-points, another state, with opposed spins and no net moment, has a gap that is 0.08 eV wider."]}, "run_times": {"this_property": ["r²SCAN+U single point with electric field gradients (10 atoms, 6×6×6 k-mesh, spin-polarised): 15 s on 4 vCPUs (AMD EPYC).", "r²SCAN+U single point (10 atoms, 6×6×6 k-mesh, spin-polarised): 16 s on 4 vCPUs (AMD EPYC).", "Together these used 2.1 vCPU-minutes."]}}